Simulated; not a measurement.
{"formula": "DyPdIn", "space_group": "P-62m", "property": "relaxed structure and formation energy", "method": {"name": "r²SCAN", "program": "our DFT code", "known_error": "On compounds of trivalent lanthanides with 4f in the core in our tests, it missed measured volumes by 1.5% and five formation enthalpies by 0.1 eV per atom on average. Its competing phases and elements may have used one too. Put on one zero, their energies agreed within 0.13 meV per atom in nine of ten, but about one magnetic run in fifty ended in another state."}, "notes": ["A learned potential took the relaxation's first steps, and DFT finished it. No distortion of lower symmetry was looked for, except any that an order of spins or orbitals brings, so the crystal may be unstable against one.", "The hull is built from a list of measured and predicted phases of these elements, in the same method. Most of those were relaxed by a learned potential and then loosely by DFT, which in a few left the potential's cell as it was.", "The states at the Fermi level are averaged over about 0.1 eV.", "A label such as Pd1 counts that element's sites, in the structure's order.", "Dy is calculated as trivalent, with its 4f electrons held in the core, so their moment and levels are left out. Its PAW file is pslibrary's, regenerated with an added f projector that was set by agreement with VASP.", "Holding 4f in the core leaves false steps in formation energy from one lanthanide to the next. The energy above the hull mostly cancels these steps. A frozen 4f shell overstates the lanthanides' contraction. In our r²SCAN tests against measured cells, insulators' volumes were typically 2% too large with Pr or Nd and 1 to 2% too small with Dy to Tm, against 0.5% too large with Y, La or Lu."], "caution": "Some of these results are doubtful; see the notes after them.", "structure": {"cell": {"a": 7.681, "c": 3.797}, "sites": [["Dy", "3f", 0.4079, 0, 0], ["Pd", "1a", 0, 0, 0], ["Pd", "2d", "1/3", "2/3", 0.5], ["In", "3g", 0.7403, 0, 0.5]], "relaxed_in": "r²SCAN", "before_relaxation": {"source": "a calculated one from the Open Quantum Materials Database", "space_group": "P-62m", "cell": {"a": 7.697, "c": 3.837}, "sites": [["Dy", "3f", 0.408, 0, 0], ["Pd", "1a", 0, 0, 0], ["Pd", "2d", "1/3", "2/3", 0.5], ["In", "3g", 0.7403, 0, 0.5]]}}, "values": {"formation_energy_eV_per_atom": -0.917, "energy_above_hull_meV_per_atom": 0, "band_gap_eV": 0.0, "states_at_fermi_level_per_eV_per_atom": 0.79, "unenhanced_sommerfeld_coefficient_mJ_per_K2_per_mol_of_atoms": 1.86, "density_g_per_cm3": 9.85, "volume_Å3_per_atom": 21.55, "magnetic_order_without_4f_moments": "none", "dimensions_of_bonding": 3, "is_polar": false, "nearest_neighbours_Å": {"Pd–In": 2.75, "Dy–Pd": 3.0}, "neighbours": {"Dy": "5 Pd (4 at 3.00 and 1 at 3.13 Å) and 6 In (2 at 3.18 and 4 at 3.34 Å)", "Pd1": "6 In at 2.75 Å and 3 Dy at 3.13 Å", "Pd2": "3 In at 2.88 Å and 6 Dy at 3.00 Å", "In": "4 Pd (2 at 2.75 and 2 at 2.88 Å) and 6 Dy (2 at 3.18 and 4 at 3.34 Å)"}, "shortest_distances_of_other_pairs_Å": {"In–In": 3.45, "Dy–Dy": 3.8, "Pd–Pd": 3.8}, "lowest_mixture_of_other_formulas": [{"formula": "Dy3Pd2In4", "space_group": "P-6", "share_of_atoms": 0.5, "formation_energy_eV_per_atom": -0.828, "structure_is_by_analogy": true}, {"formula": "Dy2Pd2In", "space_group": "P4/mbm", "share_of_atoms": 0.278, "formation_energy_eV_per_atom": -0.956, "structure_is_from": "the Materials Project"}, {"formula": "DyPd2In", "space_group": "Fm-3m", "share_of_atoms": 0.222, "formation_energy_eV_per_atom": -0.892, "structure_is_from": "the Materials Project"}], "energy_above_that_mixture_meV_per_atom": -39}, "notes_on_the_results": {"notes": ["The formation energy is relative to hcp Dy (taken without spin, though weak 5d moments would lower it by about 20 meV per atom), fcc Pd (ferromagnetic in r²SCAN, unlike the real metal; the moments lower it by about 10 meV per atom) and tetragonal In.", "Learned potentials relaxed some other structures of this formula and put them higher, and DFT didn't calculate them, so one may still be lower. The nearest is in space group Pnma, and is estimated to lie about 30 meV per atom higher.", "The relaxed crystal is itself among the listed phases, one built by analogy with a form of DyPtIn.", "No lower state came from starting with parallel or opposed spins."]}, "run_times": {"relaxation_and_ground_state": ["The learned potential PET-OMat, first guess at the structure, which DFT may not use (9 atoms): 11 s on 4 vCPUs (AMD EPYC).", "Our DFT code, r²SCAN single point, 10 runs (9 atoms): from 10 s (225 k-points, light settings) to 35 s (225 k-points, spin-polarised, light settings) on 4 vCPUs (AMD EPYC), summing to 3.1 min.", "Our DFT code, r²SCAN single point, 4 runs (18 atoms, spin-polarised, light settings): from 15 s (5×5×5 k-mesh) to 35 s (162 k-points) on 16 vCPUs (AMD EPYC), summing to 1.7 min.", "Our DFT code, r²SCAN relaxation (9 atoms, 250 k-points, 7 steps): 33 s on 4 vCPUs (AMD EPYC).", "Our DFT code, r²SCAN relaxation (9 atoms, 637 k-points, 7 steps): 18 s on 16 vCPUs (AMD EPYC).", "Our DFT code, r²SCAN single point with band energies (9 atoms, 275 k-points, bands at 128 k-points): 10 s on 16 vCPUs (AMD EPYC).", "Together these used 50 vCPU-minutes."]}}